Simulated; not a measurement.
{"formula": "SrCuScTeSe2", "space_group": "Cmcm", "property": "phonon spectrum", "method": {"name": "harmonic phonons by finite displacements in r²SCAN+rVV10", "program": "Our DFT code for the forces and phonopy 4.13 for the interpolation, with our own scripts for the force constants and sums", "known_error": "In our tests of r²SCAN, 11 of 136 crystals with a measured structure had an imaginary mode, and in 7 crystals whose lowest mode was at 20i to 73i cm⁻¹, VASP's lay within 9 cm⁻¹ of it."}, "notes": ["The force constants are from frozen waves at 6 distinct wavevectors, on a superlattice that is at least 8 Å across.", "The LO–TO splitting is from Born charges and ε∞ found by perturbation theory in our DFT code with r²SCAN.", "The optical frequencies at Γ are without the shift of the longitudinal modes.", "The zone's boundary is listed only where a wave doubles the cell.", "The dispersion's lines are in the reciprocal axes of the conventional cell, and run from Γ up to the wave that doubles the primitive cell. A point with * is interpolated, which is least sure for the lowest branches, and can make a real mode imaginary. At ζ = 0 the longitudinal modes have their shift for that direction. On a superlattice under 10 Å across, a low mode with * can be off by half or more, as one was in our test of HfVGe.", "A negative frequency is an imaginary one.", "Wavevectors q are in the reciprocal axes of the conventional cell. After ≡ comes the shortest equivalent one.", "The values leave out spin–orbit coupling.", "The remaining notes are on the crystal's structure and ground state.", "r²SCAN+rVV10 puts Cu's and Ag's filled d levels too high, so such a compound's gap is typically 0.6 to 1.1 eV too narrow, and can close.", "With spin–orbit coupling a gap in r²SCAN+rVV10 is usually too narrow, so it needn't be nearer the real one than the gap without."], "caution": "Some of these results are doubtful; see the notes after them.", "structure": {"cell": {"a": 4.031, "b": 13.808, "c": 10.634}, "sites": [["Sr", "4c", 0, 0.2247, 0.25], ["Cu", "4c", 0, 0.5288, 0.25], ["Sc", "4a", 0, 0, 0], ["Te", "4c", 0, 0.9123, 0.25], ["Se", "8f", 0, 0.3724, 0.5618]], "relaxed_in": "r²SCAN+rVV10", "starting_structure": "a calculated one from the Open Quantum Materials Database"}, "values": {"has_imaginary_modes": true, "most_imaginary_frequency_cm-1": -27, "most_imaginary_at": "q = (1, 0, 0) ≡ (0, 1, 0)", "highest_frequency_cm-1": 261, "optical_frequencies_at_gamma_cm-1": [38, 51, 59, 64, 67, 70, 78, 90, 95, 104, 113, 115, 115, 119, 120, 123, 138, 147, 150, 153, 158, 161, 163, 166, 167, 176, 180, 184, 186, 191, 226, 236, 248], "highest_longitudinal_frequency_at_gamma_cm-1": 261, "frequencies_at_zone_boundary_cm-1": {"q = (1, 0, 0) ≡ (0, 1, 0)": [-27, 49, 51, 56, 61, 66, 66, 69, 72, 73, 76, 79, 89, 108, 117, 118, 119, 122, 123, 132, 147, 151, 158, 161, 164, 165, 165, 178, 179, 181, 185, 186, 189, 236, 239, 256], "q = (0, 0, 1/2)": [-4, -4, 35, 35, 56, 56, 68, 68, 80, 80, 93, 93, 103, 103, 111, 111, 122, 122, 132, 132, 149, 149, 155, 155, 162, 162, 162, 162, 184, 184, 188, 188, 230, 230, 248, 248], "q = (1, 0, 1/2) ≡ (0, 1, 1/2)": [44, 44, 58, 58, 59, 59, 61, 61, 66, 66, 97, 97, 98, 98, 100, 100, 123, 123, 128, 128, 149, 149, 156, 156, 165, 165, 166, 166, 184, 184, 185, 185, 226, 226, 247, 247], "q = (1/2, 1/2, 1/2)": [56, 56, 65, 65, 67, 67, 80, 80, 96, 96, 107, 107, 116, 116, 123, 123, 130, 130, 149, 149, 155, 155, 162, 162, 166, 166, 169, 169, 183, 183, 190, 190, 204, 204, 224, 224], "q = (1/2, 1/2, 0)": [57, 59, 62, 62, 64, 69, 71, 77, 86, 105, 108, 114, 114, 116, 119, 128, 130, 131, 147, 150, 155, 158, 159, 162, 165, 167, 167, 171, 176, 182, 188, 188, 191, 215, 216, 231]}, "dispersion_cm-1": {"(ζ, 0, 0)": {"ζ = 0": [0, 0, 0, 38, 51, 59, 64, 68, 70, 78, 90, 95, 104, 113, 115, 115, 119, 120, 123, 138, 147, 153, 158, 161, 161, 166, 167, 176, 180, 184, 186, 191, 226, 235, 236, 248], "ζ = 1/2*": [58, 61, 63, 63, 65, 69, 71, 73, 84, 108, 109, 114, 115, 116, 118, 128, 130, 131, 147, 150, 156, 158, 161, 162, 162, 165, 169, 172, 176, 182, 188, 188, 191, 216, 217, 229], "ζ = 1": [-27, 49, 51, 56, 61, 66, 66, 69, 72, 73, 76, 79, 89, 108, 117, 118, 119, 122, 123, 132, 147, 151, 158, 161, 164, 165, 165, 178, 179, 181, 185, 186, 189, 236, 239, 256]}, "(0, ζ, 0)": {"ζ = 0": [0, 0, 0, 38, 51, 59, 64, 67, 70, 78, 90, 95, 106, 113, 115, 115, 119, 123, 138, 143, 147, 150, 158, 161, 161, 163, 166, 167, 180, 180, 184, 186, 191, 226, 240, 261], "ζ = 1/2*": [-18, 31, 42, 43, 54, 61, 64, 65, 71, 78, 84, 92, 92, 112, 116, 117, 119, 122, 135, 137, 147, 150, 156, 159, 163, 164, 165, 174, 180, 182, 184, 186, 188, 233, 238, 258], "ζ = 1": [-27, 49, 51, 56, 61, 66, 66, 69, 72, 73, 76, 79, 89, 108, 117, 118, 119, 122, 123, 132, 147, 151, 158, 161, 164, 165, 165, 178, 179, 181, 185, 186, 189, 236, 239, 256]}, "(0, 0, ζ)": {"ζ = 0": [0, 0, 0, 41, 51, 59, 64, 67, 70, 79, 90, 95, 104, 113, 115, 119, 120, 122, 123, 138, 147, 150, 153, 158, 161, 163, 166, 167, 176, 184, 186, 191, 222, 236, 248, 250], "ζ = 1/4*": [-11, 18, 24, 37, 47, 64, 67, 69, 69, 82, 87, 98, 103, 110, 113, 114, 121, 122, 127, 136, 147, 150, 153, 157, 162, 163, 163, 165, 180, 185, 186, 190, 225, 235, 248, 249], "ζ = 1/3*": [-12, 19, 24, 43, 44, 63, 68, 69, 73, 85, 85, 99, 101, 108, 112, 112, 122, 122, 129, 135, 148, 150, 154, 157, 162, 162, 163, 164, 182, 185, 187, 189, 226, 233, 248, 249], "ζ = 1/2": [-4, -4, 35, 35, 56, 56, 68, 68, 80, 80, 93, 93, 103, 103, 111, 111, 122, 122, 132, 132, 149, 149, 155, 155, 162, 162, 162, 162, 184, 184, 188, 188, 230, 230, 248, 248]}}, "density_of_states": {"bin_width_cm-1": 20, "percent_of_modes": [0, 1, 8, 14, 6, 12, 11, 10, 15, 12, 4, 5, 1], "percent_imaginary": 0.1}, "mean_frequency_cm-1": null, "zero_point_energy_meV_per_atom": null, "vibrational_entropy_J_per_K_mol_atoms": null, "isochoric_heat_capacity_J_per_K_mol_atoms": null}, "ground_state": {"method": "r²SCAN+rVV10", "program": "our DFT code", "energy_above_hull_meV_per_atom": 51, "magnetic_order": "none"}, "notes_on_the_results": {"notes": ["There are imaginary modes at 2 of the 6 wavevectors that were calculated. The lowest calculated mode is 27i cm⁻¹ at the zone-boundary point q = (1, 0, 0) ≡ (0, 1, 0). It has 30% of its kinetic energy on Se, 27% on Sr, 25% on Te and 12% on Sc, and moves the atoms mostly along c. So the crystal would distort at 0 K, unless zero-point motion prevents it. Heat can make such a structure stable, which harmonic phonons can't show.", "The sums over the modes don't count as values, since they need every mode to be real. With every imaginary mode, which is 0.1% of all, taken as a real one of the same size, the sums over the zone give a mean frequency of 132 cm⁻¹, a zero-point energy of 24.6 meV per atom, and at 298 K an entropy of 39.2 and a heat capacity of 24.0 J/(K·mol of atoms)."]}, "run_times": {"this_property": ["Our DFT code, r²SCAN+rVV10 single point, 55 runs: from 15 s (12 atoms, 192 k-points) to 81 s (24 atoms, 96 k-points) on 16 vCPUs (AMD EPYC), summing to 52 min.", "Our DFT code, r²SCAN DFPT permittivity and Born charges with their ground state (12 atoms, 144 k-points, further k-points of its own for the field's response): 83 s on 16 vCPUs (AMD EPYC).", "phonopy, phonon spectrum and thermal properties from given force constants (12 atoms): 5 s on 4 vCPUs (Intel Xeon).", "phonopy, phonon density of states from given force constants (12 atoms): 3 s on 4 vCPUs (Intel Xeon).", "phonopy, phonon dispersion from given force constants (12 atoms): 2 s on 4 vCPUs (Intel Xeon).", "Together these used 14 vCPU-hours."]}}